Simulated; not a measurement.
{"formula": "CsEr2Cu3Se5", "space_group": "Cmcm", "property": "relaxed structure and formation energy", "method": {"name": "r²SCAN", "program": "our DFT code", "known_error": "On compounds of trivalent lanthanides with 4f in the core in our tests, it missed measured volumes by 1.5% and five formation enthalpies by 0.1 eV per atom on average. Its competing phases and elements may have used any of our builds. Put on one zero, their energies agreed within 0.13 meV per atom in nine of ten, but about one magnetic run in fifty ended in another state."}, "notes": ["A learned potential took the relaxation's first steps, and DFT finished it. No distortion of lower symmetry was looked for, except any that an order of spins or orbitals brings, so the crystal may be unstable against one.", "The hull is built from a list of measured and predicted phases of these elements, in the same method. Most of those were relaxed by a learned potential and then loosely by DFT, which in a few left the potential's cell as it was.", "A label such as Cu1 counts that element's sites, in the structure's order.", "The formation energy is relative to bcc Cs, hcp Er (taken without spin, though weak 5d moments would lower that metal by about 20 meV per atom in r²SCAN with 4f frozen), fcc Cu and trigonal Se.", "Er is calculated as trivalent, with its 4f electrons held in the core, so their moment and levels are left out. Its PAW file is pslibrary's, regenerated with an added f projector that was set by agreement with VASP.", "Holding 4f in the core leaves false steps in formation energy from one lanthanide to the next. The energy above the hull mostly cancels these steps. A frozen 4f shell overstates the lanthanides' contraction. In our r²SCAN tests against measured cells, insulators' volumes were typically 2% too large with Pr or Nd and 1 to 2% too small with Dy to Tm, against 0.5% too large with Y, La or Lu.", "r²SCAN puts Cu's and Ag's filled d levels too high, so such a compound's gap is typically 0.6 to 1.1 eV too narrow, and can close."], "structure": {"cell": {"a": 4.09, "b": 14.577, "c": 17.254}, "sites": [["Cs", "4c", 0, 0.0609, 0.25], ["Er", "8f", 0, 0.1932, 0.5919], ["Cu", "4c", 0, 0.344, 0.25], ["Cu", "8f", 0, 0.4184, 0.5316], ["Se", "4c", 0, 0.7628, 0.25], ["Se", "8f", 0, 0.1683, 0.0689], ["Se", "8f", 0, 0.4372, 0.1121]], "relaxed_in": "r²SCAN", "before_relaxation": {"source": "a measured one from the Crystallography Open Database", "space_group": "Cmcm", "cell": {"a": 4.103, "b": 14.668, "c": 17.232}, "sites": [["Cs", "4c", 0, 0.0612, 0.25], ["Er", "8f", 0, 0.1925, 0.5921], ["Cu", "4c", 0, 0.3446, 0.25], ["Cu", "8f", 0, 0.4176, 0.5344], ["Se", "4c", 0, 0.7617, 0.25], ["Se", "8f", 0, 0.1709, 0.0702], ["Se", "8f", 0, 0.4378, 0.1121]]}}, "values": {"formation_energy_eV_per_atom": -1.309, "energy_above_hull_meV_per_atom": 6, "band_gap_eV": 1.52, "gap_is_direct": false, "least_direct_gap_eV": 1.6, "density_g_per_cm3": 6.8, "volume_Å3_per_atom": 23.38, "magnetic_order_without_4f_moments": "none", "dimensions_of_bonding": 3, "is_polar": false, "nearest_neighbours_Å": {"Cu–Se": 2.36, "Er–Se": 2.8, "Cs–Se": 3.49}, "neighbours": {"Cs": "8 Se (2 at 3.49, 2 at 3.58 and 4 at 3.62 Å) [1 more Se at 4.35 Å]", "Er": "6 Se (2 at 2.80, 2 at 2.81 and 2 at 2.90 Å) [ErSe₆ octahedron]", "Cu1": "4 Se (2 at 2.36 and 2 at 2.74 Å, the nearest two 120° apart) [CuSe₄ tetrahedron, uneven bonds, angles 104 to 121°]", "Cu2": "4 Se (2 at 2.49, 1 at 2.50 and 1 at 2.52 Å) and 1 Cu at 2.62 Å [CuSe₄ tetrahedron, angles 106 to 117°]", "Se1": "2 Cu at 2.36 Å (120° apart), 2 Er at 2.80 Å and 2 Cs at 3.58 Å", "Se2": "2 Cu at 2.49 Å (111° apart), 3 Er (1 at 2.80 and 2 at 2.90 Å) and 1 Cs at 3.49 Å", "Se3": "3 Cu (1 at 2.50, 1 at 2.52 and 1 at 2.74 Å), 2 Er at 2.81 Å and 2 Cs at 3.62 Å"}, "shortest_distances_of_other_pairs_Å": {"Er–Cu": 3.37, "Cs–Cu": 3.77}, "lowest_mixture_of_other_formulas": [{"formula": "CsEr3Se5", "space_group": "Pnma", "share_of_atoms": 0.545, "formation_energy_eV_per_atom": -2.144, "structure_is_from": "the Materials Project"}, {"formula": "CsCu3Se3", "space_group": "Pm-3n", "share_of_atoms": 0.212, "formation_energy_eV_per_atom": -0.549, "structure_is_from": "Alexandria"}, {"formula": "Cu3Se2", "space_group": "P-42_1m", "share_of_atoms": 0.151, "formation_energy_eV_per_atom": -0.191, "structure_is_from": "the Materials Project"}, {"formula": "Cu", "share_of_atoms": 0.091}], "energy_above_that_mixture_meV_per_atom": 6}, "measured": ["Measured at an unlisted temperature: a = 4.103 Å, b = 14.668 Å and c = 17.232 Å (Strobel and Schleid, Zeitschrift für anorganische und allgemeine Chemie 630, 706, 2004; COD 1535223). The relaxed volume is 0.8% smaller. In the measured cell, the relaxed fractional coordinates put every atom within 0.05 Å of its measured place.", "Measured: volume 23.57 Å³/atom (diffraction)."], "notes_on_the_results": {"notes": ["Through its 6 Se, Er shares edges with 4 Er and 5 Cu, and corners with 1 Er (Er–Se–Er 154°) and 4 Cu. Through its 4 Se, Cu1 shares edges with 4 Er, and corners with 6 Cu (Cu–Se–Cu 120 to 153°). Through its 4 Se, Cu2 shares edges with 3 Er and 1 Cu, and corners with 4 Er and 4 Cu (Cu–Se–Cu 111 to 153°). That count leaves out Cs.", "Another structure of this formula, one built by analogy with a form of CsHo₂Cu₃Se₅, in space group C2/m, lies 1 meV per atom below the crystal, which counts as a tie, and has nearly the same volume.", "The relaxed crystal is itself among the listed phases, one from the Materials Project, and the Materials Project or the COD lists a sample in its space group.", "No moments survive from a start with parallel spins.", "The band gap is indirect, from Γ to the zone-boundary point k = (0, 1, 0). The least direct gap lies at the zone-boundary point k = (0, 1, 0). Here k is in the reciprocal axes of the conventional cell."]}, "run_times": {"relaxation_and_ground_state": ["The learned potential PET-OMat, first guess at the structure, which DFT may not use (22 atoms): 9 s on 4 vCPUs (AMD EPYC).", "Our DFT code, r²SCAN single point (22 atoms, 20 k-points, spin-polarised): 39 s on 4 vCPUs (AMD EPYC).", "Our DFT code, r²SCAN single point (22 atoms, 96 k-points): 19 s on 16 vCPUs (AMD EPYC).", "Our DFT code, r²SCAN relaxation (22 atoms, 20 k-points, 5 steps): 16 s on 16 vCPUs (AMD EPYC).", "Our DFT code, r²SCAN single point with band energies (22 atoms, 20 k-points, bands at 38 k-points): 20 s on 16 vCPUs (AMD EPYC).", "Our DFT code, r²SCAN single point with band energies (22 atoms, 20 k-points, bands at 8 k-points): 32 s on 4 vCPUs (AMD EPYC).", "Together these used 20 vCPU-minutes."]}}